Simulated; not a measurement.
{"formula": "La2TaRh3As4", "space_group": "P-4m2", "property": "relaxed structure and formation energy", "method": {"name": "r²SCAN", "program": "dft", "known_error": "On compounds other than oxides and halides in our tests, it missed measured formation enthalpies by 0.06 eV per atom and volumes by 1.6% on average. Its competing phases and elements may have used any of our builds. Put on one zero, their energies agreed within 0.13 meV per atom in nine of ten, but about one magnetic run in fifty ended in another state."}, "notes": ["A learned potential took the relaxation's first steps, and DFT finished it. No distortion of lower symmetry was looked for, except any that an order of spins or orbitals brings, so the crystal may be unstable against one.", "The values with spin–orbit coupling rest on a further run, with no atom moved and the spins started along c. All the others leave it out.", "The hull is built from a list of measured and predicted phases of these elements, in the same method. Most of those were relaxed by a learned potential and then loosely by DFT, which in a few left the potential's cell as it was.", "In our tests the cohesive energies of 22 transition metals missed by 0.4 eV per atom on average, and a compound carries its elements' errors in proportion.", "The states at the Fermi level are averaged over about 0.1 eV.", "A label such as Rh1 counts that element's sites, in the structure's order.", "Our list of phases has no other structure of this formula, so none was compared.", "The magnetic orders were compared without spin–orbit coupling, which is strong on Ta, and can change which is lowest.", "r²SCAN can give a metal moments that are too large, or that the real one lacks, and can choose the wrong order."], "caution": "Some of these results are doubtful; see the notes after them.", "values": {"formation_energy_eV_per_atom": -0.975, "energy_above_hull_meV_per_atom": 128, "cohesive_energy_eV_per_atom": 5.34, "band_gap_eV": 0.0, "states_at_fermi_level_per_eV_per_atom": 0.39, "unenhanced_sommerfeld_coefficient_mJ_per_K2_per_mol_of_atoms": 0.91, "density_g_per_cm3": 9.2, "volume_Å3_per_atom": 19.27, "magnetic_order": "ferromagnetic", "kind_of_order_is_decided_in_this_method": false, "net_moment_μB_per_formula_unit": 0.76, "formation_energy_with_spin_orbit_eV_per_atom": -0.974, "band_gap_with_spin_orbit_eV": 0.0, "states_at_fermi_level_with_spin_orbit_per_eV_per_atom": 0.41, "dimensions_of_bonding": 3, "is_polar": false, "nearest_neighbours_Å": {"Rh–As": 2.46, "Ta–As": 2.6, "La–As": 3.21}, "neighbours": {"La": "8 As (4 at 3.21 and 4 at 3.34 Å), 7 Rh (4 at 3.30, 2 at 3.50 and 1 at 3.52 Å) and 2 Ta at 3.50 Å", "Ta": "4 As at 2.60 Å, 4 Rh at 3.07 Å and 4 La at 3.50 Å [TaAs₄ tetrahedron]", "Rh1": "4 As at 2.60 Å, 4 Ta at 3.07 Å and 4 La at 3.50 Å [RhAs₄ tetrahedron]", "Rh2": "5 As (4 at 2.46 and 1 at 2.52 Å) and 5 La (4 at 3.30 and 1 at 3.52 Å) [distorted RhAs₅ square pyramid]", "As1 and As2": "4 Rh at 2.46 Å and 4 La at 3.21 Å", "As3": "3 Rh (1 at 2.52 and 2 at 2.60 Å), 2 Ta at 2.60 Å and 4 La at 3.34 Å"}, "shortest_distances_of_other_pairs_Å": {"Rh–Rh": 3.85}, "lowest_mixture_of_other_formulas": [{"formula": "LaAs", "space_group": "Fm-3m", "share_of_atoms": 0.4, "formation_energy_eV_per_atom": -1.838, "structure_is_from": "the Materials Project"}, {"formula": "TaRh3", "space_group": "Pm-3m", "share_of_atoms": 0.286, "formation_energy_eV_per_atom": -0.649, "structure_is_from": "the Materials Project"}, {"formula": "RhAs2", "space_group": "P2_1/c", "share_of_atoms": 0.257, "formation_energy_eV_per_atom": -0.568, "structure_is_from": "the Materials Project"}, {"formula": "TaAs", "space_group": "I4_1md", "share_of_atoms": 0.057, "formation_energy_eV_per_atom": -0.636, "structure_is_from": "the Materials Project"}], "energy_above_that_mixture_meV_per_atom": 128}, "structure": {"cell": {"a": 4.341, "c": 10.224}, "sites": [["La", "2g", 0, 0.5, 0.269], ["Ta", "1a", 0, 0, 0], ["Rh", "1b", 0.5, 0.5, 0], ["Rh", "2g", 0, 0.5, 0.6137], ["As", "1c", 0.5, 0.5, 0.5], ["As", "1d", 0, 0, 0.5], ["As", "2g", 0, 0.5, 0.8605]], "relaxed_in": "r²SCAN", "before_relaxation": {"source": "a calculated one from the Alexandria database", "space_group": "P-4m2", "cell": {"a": 4.335, "c": 10.39}, "sites": [["La", "2g", 0, 0.5, 0.2674], ["Ta", "1a", 0, 0, 0], ["Rh", "1b", 0.5, 0.5, 0], ["Rh", "2g", 0, 0.5, 0.6185], ["As", "1c", 0.5, 0.5, 0.5], ["As", "1d", 0, 0, 0.5], ["As", "2g", 0, 0.5, 0.8594]]}}, "notes_on_the_results": {"notes": ["Through its 8 As, La shares faces with 4 La and 5 Rh, edges with 4 La, 2 Ta and 2 Rh, and corners with 4 La, 4 Ta and 8 Rh. Through its 4 As, Ta shares edges with 4 La and 4 Rh, and corners with 8 La, 4 Ta (Ta–As–Ta 113°) and 4 Rh. Through its 4 As, Rh1 shares edges with 4 La and 4 Ta, and corners with 8 La and 8 Rh (Rh–As–Rh 113 to 123°). Through its 5 As, Rh2 shares faces with 5 La, edges with 4 Rh, and corners with 4 La, 2 Ta and 6 Rh (Rh–As–Rh 123 to 124°).", "The formation energy is relative to double hcp La, bcc Ta, fcc Rh and black As (not its usual form).", "The magnetic order is undecided, since the lowest states are too close to rank with confidence."]}, "run_times": {"relaxation_and_ground_state": ["The learned potential PET-MAD, first guess at the structure, which DFT may not use (10 atoms): 9 s on 4 vCPUs (Intel Xeon).", "r²SCAN single point, 6 runs (10 atoms): from 22 s (64 k-points, spin-polarised) to 35 s (196 k-points, spin-polarised, light settings) on 4 vCPUs (Intel Xeon), summing to 2.9 min.", "r²SCAN single point, 6 runs (spin-polarised): from 12 s (10 atoms, 512 k-points) to 2.7 min (40 atoms, 48 k-points, light settings) on 16 vCPUs, summing to 4.3 min.", "r²SCAN relaxation (10 atoms, 196 k-points, spin-polarised, 5 steps): 12 s on 16 vCPUs (AMD EPYC).", "r²SCAN single point, 3 runs (20 atoms, spin-polarised, light settings): from 42 s (96 k-points) to 91 s (100 k-points) on 16 vCPUs, summing to 3.0 min.", "r²SCAN single point with band energies (10 atoms, 512 k-points, bands at 126 k-points, spin-polarised): 30 s on 16 vCPUs (AMD EPYC).", "r²SCAN single point with density of states (10 atoms, 147 k-points, 1,176-point k-mesh for the density of states, spin-polarised): 25 s on 16 vCPUs (Intel Xeon).", "r²SCAN+SOC single point with density of states (10 atoms, 147 k-points, 1,176-point k-mesh for the density of states): 61 s on 16 vCPUs (Intel Xeon).", "Together these used 2.7 vCPU-hours."]}}